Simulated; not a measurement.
{"material": "amorphous In₇₄Si₁₈Sn₈ oxide", "family": "amorphous oxide semiconductors", "design": {"base": "In", "second": "Si", "second_percent": 18, "third": "Sn", "third_percent": 8, "fourth": null, "fourth_percent": 0}, "nominal_atomic_percent": {"In": 28.14, "O": 61.98, "Si": 6.84, "Sn": 3.04}, "method": "One cell of this glass, which learned potentials quenched from the melt and DFT then relaxed. One cell's values scatter about the glass's. Springs kept the hot anions from pairing. So fast a quench leaves more disorder than a real glass has, and the composition may really crystallise or unmix. VASP then calculated the cells in r²SCAN+rVV10 at one k-point, without spin. A learned potential proposes how the ions follow a strain or a field, and directions in which it slides are pinned. That can leave one cell's modulus a fifth too high. The moduli are Voigt's averages, an upper bound. Neighbours are counted within 1.32 times the cation's usual distance to its three nearest anions, and their means are over the cations. The mean bond length averages each kind of bond's median. The formation energy is from the elements' crystals and molecules, with no correction. The electrons' responses are plain r²SCAN's. The spectrum is of independent electrons on a finer mesh, with the empty bands raised by HSE06's shift. Tauc's line is fitted where α is 30,000 to 200,000 per cm, and no gap is given where it ends well below the cells' lowest transitions. The index is at 633 nm, from ε∞ in a finite field, with that spectrum's dispersion.", "check_against_measurements": {"summary": "Against measurements on dense films and bulk glasses of oxides and oxynitrides, this method's mean error, and its root-mean-square error in a change, were: density 1% low and 5% (45 cases); Young's modulus 18% low and 21% (29 cases); index 1% high and 3% (34 cases); dielectric constant κ 3% low and 37% (76 cases); Tauc gap 13% low and 23% (31 cases, and 1 with no value). Over amorphous materials of all sorts, they were 1% high and 2% for 50 bond lengths, and 1% high and 13% for 53 coordination numbers. No formation energy or thermal conductivity was compared.", "properties": {"density": {"bar": "met", "least_change_taken_as_resolved": "12%"}, "Young's modulus": {"bar": "missed, with an error in a change of 21% (23% among films), against a bar of 11% and 64% for predicting no change", "least_change_taken_as_resolved": "26%"}, "refractive index": {"bar": "missed, with an error in a change of 4.1% among films, against a bar of 3.5% and 19% for predicting no change", "least_change_taken_as_resolved": "7%"}, "dielectric constant κ": {"bar": "missed, with an error in a change of 37% (45% among films), against a bar of 15% and 90% for predicting no change", "least_change_taken_as_resolved": "57%"}, "mean bond length": {"bar": "missed, with an error in a change of 2.7% among films, against a bar of 2% and 22% for predicting no change", "least_change_taken_as_resolved": "4%"}, "mean coordination number": {"bar": "missed, with an error in a change of 13% (15% among films), against a bar of 10% and 69% for predicting no change", "least_change_taken_as_resolved": "17%"}}}, "atoms_in_the_cell": {"In": 28, "O": 62, "Si": 7, "Sn": 3}, "density_g_per_cm3": 6.012, "youngs_modulus_gpa": 87.478, "mean_coordination": 5.184, "mean_bond_length_angstrom": 2.062, "formation_energy_ev_per_atom": -2.027, "bulk_modulus_gpa": 85.099, "shear_modulus_gpa": 32.919, "failures": [], "structure_from_the_learned_potential": {"cubic_cell_side_angstrom": 10.96, "positions_angstrom": {"In": [[5.917, 10.498, 4.417], [9.779, 4.768, 5.701], [2.232, 6.868, 8.969], [10.057, 1.208, 8.168], [4.249, 8.855, 10.381], [10.549, 7.568, 4.191], [0.824, 2.668, 4.473], [3.746, 8.414, 2.826], [9.417, 8.36, 8.56], [5.847, 5.093, 5.085], [6.862, 9.916, 1.176], [4.946, 4.737, 10.735], [9.347, 0.703, 2.689], [6.219, 2.502, 2.709], [8.636, 4.361, 8.944], [3.444, 5.102, 2.786], [8.995, 4.081, 2.358], [7.127, 1.981, 10.548], [6.457, 6.742, 8.659], [8.994, 6.799, 0.546], [7.392, 7.763, 5.413], [2.837, 0.345, 8.702], [1.443, 3.253, 7.779], [7.479, 2.337, 5.963], [4.132, 9.005, 6.596], [6.607, 10.552, 8.295], [1.345, 10.521, 4.02], [1.093, 7.461, 0.998]], "O": [[4.941, 9.059, 1.326], [0.512, 8.234, 7.919], [7.296, 8.633, 8.923], [7.271, 7.834, 1.293], [4.556, 6.836, 9.66], [2.42, 1.182, 4.796], [2.342, 10.047, 7.133], [6.588, 0.004, 10.395], [10.781, 4.16, 9.03], [0.57, 5.982, 5.305], [8.838, 6.486, 9.355], [1.21, 8.732, 5.27], [2.402, 6.946, 2.538], [4.05, 9.506, 4.497], [6.117, 1.912, 8.442], [10.252, 9.745, 3.884], [10.302, 8.431, 10.815], [3.646, 1.845, 7.421], [5.856, 3.065, 0.744], [5.663, 1.392, 5.265], [9.029, 8.603, 6.499], [10.417, 7.028, 2.169], [8.224, 4.077, 6.896], [6.237, 6.892, 3.705], [6.28, 0.409, 2.567], [7.213, 3.71, 4.221], [5.099, 6.034, 1.572], [2.372, 3.706, 5.711], [2.462, 1.519, 1.465], [8.223, 0.551, 7.111], [10.844, 10.613, 6.622], [8.896, 6.429, 4.763], [1.776, 3.713, 2.845], [4.534, 9.908, 8.583], [8.263, 2.241, 1.726], [1.1, 5.828, 10.6], [7.687, 9.452, 4.205], [8.608, 1.112, 4.598], [5.166, 3.646, 6.603], [9.709, 10.414, 9.385], [9.756, 4.763, 0.437], [3.892, 5.96, 4.669], [10.782, 2.817, 6.47], [0.861, 3.205, 0.325], [2.175, 9.878, 2.144], [6.109, 9.559, 6.379], [7.66, 5.492, 1.792], [3.132, 7.327, 7.068], [2.258, 8.259, 10.465], [1.109, 1.482, 8.747], [6.68, 4.86, 9.518], [2.017, 5.193, 7.832], [4.567, 3.459, 3.719], [8.978, 10.395, 1.066], [8.814, 2.346, 9.465], [0.501, 10.861, 0.419], [6.248, 6.517, 6.585], [0.308, 1.157, 3.133], [3.26, 4.115, 0.919], [3.085, 10.765, 10.68], [4.082, 3.649, 9.174], [10.126, 3.784, 3.937]], "Si": [[10.129, 10.066, 10.912], [0.183, 4.487, 10.568], [2.048, 0.048, 0.935], [0.929, 9.326, 6.787], [2.087, 3.086, 1.374], [6.528, 6.599, 2.136], [4.855, 2.852, 8.043]], "Sn": [[3.907, 2.38, 5.343], [2.412, 5.797, 5.974], [9.084, 10.352, 5.515]]}}, "structure_relaxed_by_dft": {"cubic_cell_side_angstrom": 10.954, "positions_angstrom": {"In": [[5.905, 10.499, 4.411], [9.767, 4.767, 5.696], [2.24, 6.857, 8.978], [10.06, 1.219, 8.146], [4.253, 8.853, 10.382], [10.537, 7.564, 4.186], [0.82, 2.658, 4.487], [3.76, 8.378, 2.847], [9.413, 8.354, 8.549], [5.844, 5.1, 5.083], [6.855, 9.915, 1.183], [4.928, 4.738, 10.726], [9.358, 0.712, 2.676], [6.212, 2.51, 2.704], [8.636, 4.355, 8.94], [3.429, 5.1, 2.786], [8.973, 4.089, 2.376], [7.127, 1.993, 10.551], [6.454, 6.735, 8.657], [8.991, 6.795, 0.543], [7.383, 7.771, 5.402], [2.853, 0.345, 8.693], [1.453, 3.256, 7.791], [7.486, 2.334, 5.955], [4.147, 8.988, 6.601], [6.617, 10.548, 8.296], [1.364, 10.502, 4.022], [1.087, 7.472, 1.004]], "O": [[4.94, 9.045, 1.341], [0.514, 8.23, 7.917], [7.297, 8.627, 8.917], [7.267, 7.834, 1.274], [4.555, 6.82, 9.669], [2.434, 1.175, 4.796], [2.351, 10.036, 7.13], [6.598, 0.008, 10.389], [10.781, 4.143, 9.037], [0.557, 5.988, 5.315], [8.827, 6.475, 9.339], [1.224, 8.709, 5.265], [2.384, 6.938, 2.547], [4.038, 9.501, 4.505], [6.121, 1.924, 8.441], [10.257, 9.734, 3.878], [10.291, 8.43, 10.805], [3.663, 1.835, 7.406], [5.835, 3.069, 0.741], [5.669, 1.405, 5.251], [9.027, 8.594, 6.486], [10.404, 7.015, 2.169], [8.217, 4.073, 6.89], [6.21, 6.922, 3.696], [6.25, 0.419, 2.558], [7.217, 3.721, 4.215], [5.079, 6.039, 1.569], [2.373, 3.71, 5.713], [2.468, 1.505, 1.477], [8.222, 0.547, 7.099], [10.845, 10.605, 6.6], [8.875, 6.421, 4.754], [1.777, 3.698, 2.859], [4.548, 9.899, 8.578], [8.258, 2.245, 1.719], [1.094, 5.821, 10.615], [7.685, 9.456, 4.182], [8.615, 1.121, 4.585], [5.158, 3.658, 6.594], [9.716, 10.414, 9.362], [9.732, 4.753, 0.439], [3.887, 5.97, 4.669], [10.774, 2.804, 6.481], [0.845, 3.19, 0.347], [2.18, 9.852, 2.139], [6.118, 9.563, 6.368], [7.635, 5.491, 1.793], [3.148, 7.312, 7.078], [2.26, 8.256, 10.463], [1.121, 1.475, 8.74], [6.668, 4.839, 9.504], [1.98, 5.205, 7.828], [4.563, 3.469, 3.714], [8.97, 10.395, 1.059], [8.817, 2.339, 9.458], [0.506, 10.849, 0.42], [6.236, 6.528, 6.58], [0.321, 1.15, 3.137], [3.247, 4.104, 0.915], [3.098, 10.759, 10.675], [4.052, 3.654, 9.156], [10.13, 3.784, 3.938]], "Si": [[10.123, 10.068, 10.896], [0.177, 4.477, 10.58], [2.055, 0.036, 0.936], [0.937, 9.316, 6.779], [2.082, 3.07, 1.385], [6.511, 6.61, 2.127], [4.856, 2.859, 8.035]], "Sn": [[3.906, 2.387, 5.337], [2.405, 5.802, 5.973], [9.081, 10.347, 5.499]]}}, "run_times": ["melt and quench on the learned potential PET-MAD-S 1.6 (with VASP's single points, to correct its pressure), 6 runs (97 to 100 atoms): 3,227 to 6,324 s each on 16 vCPUs (AMD EPYC, Intel Xeon).", "r²SCAN+rVV10 relaxation in VASP, 6 runs (97 to 100 atoms): 431 to 2,457 s each on 16 vCPUs (AMD EPYC, Intel Xeon).", "r²SCAN response to a field in VASP, 4 runs (100 atoms): 1,281 to 2,955 s each on 16 vCPUs (AMD EPYC, Intel Xeon).", "r²SCAN+rVV10 force constants in VASP, 4 runs (100 atoms): 773 to 1,322 s each on 16 vCPUs (AMD EPYC, Intel Xeon).", "r²SCAN+rVV10 elastic constants in VASP, 6 runs (97 to 100 atoms): 1,184 to 2,713 s each on 16 vCPUs (AMD EPYC, Intel Xeon).", "HSE06 levels in VASP, 4 runs (100 atoms): 223 to 274 s each on 16 vCPUs (AMD EPYC).", "r²SCAN optical spectrum in VASP, 4 runs (100 atoms): 1,318 to 1,742 s each on 16 vCPUs (AMD EPYC)."]}